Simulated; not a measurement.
{"formula": "C12H10BiI3N2", "space_group": "P-1", "property": "relaxed structure and formation energy", "method": {"name": "r²SCAN+rVV10", "program": "our DFT code", "known_error": "On molecular and organic crystals with hydrogen in our tests, none with a Hubbard U, it put 14 formation energies 0.1 eV per atom below their measured enthalpies, and made volumes 5% too small, on average. Its competing phases and elements may have used any of our builds. Put on one zero, their energies agreed within 0.13 meV per atom in nine of ten, but about one magnetic run in fifty ended in another state."}, "notes": ["The values with spin–orbit coupling rest on a further run, with no atom moved. All the others leave it out. In our tests on six compounds, our DFT code and VASP differed by 0.01 eV per atom on average in the coupling's effect on the formation energy.", "The hull is built from a list of measured and predicted phases of these elements, in the same method. Most of those were relaxed by a learned potential and then loosely by DFT, which in a few left the potential's cell as it was.", "Without spin–orbit coupling, which lowers free atoms of Tl, Pb, Bi and Po, the cohesive energy is too high.", "The formation energy leaves out zero-point energy, which matters with so much hydrogen.", "An organic compound can lie far above the hull and still keep, since its bonds change only over high barriers.", "The groups are judged by their atoms' distances, and leave out bonds to metals.", "A label such as N1 counts that element's sites, in the structure's order.", "Our list of phases has no other structure of this formula, so none was compared.", "Without spin–orbit coupling, the gap in r²SCAN+rVV10 of a compound of Pb, Bi or Po can be far wider than the real one, as it is in PbTe and Bi₂Te₃.", "With spin–orbit coupling a gap in r²SCAN+rVV10 is usually too narrow, so it needn't be nearer the real one than the gap without."], "caution": "Some of these results are doubtful; see the notes after them.", "values": {"formation_energy_eV_per_atom": -0.057, "energy_above_hull_meV_per_atom": 204, "cohesive_energy_eV_per_atom": 4.78, "band_gap_eV": 2.13, "gap_is_direct": false, "least_direct_gap_eV": 2.15, "density_g_per_cm3": 3.08, "volume_Å3_per_atom": 14.86, "magnetic_order": "none", "formation_energy_with_spin_orbit_eV_per_atom": -0.045, "band_gap_with_spin_orbit_eV": 1.95, "least_direct_gap_with_spin_orbit_eV": 1.95, "covalent_groups_of_non_metals_per_formula_unit": {"C12H10N2": 1}, "dimensions_of_bonding": 1, "is_polar": false, "nearest_neighbours_Å": {"H–C": 1.08, "N–C": 1.34, "C–C": 1.35, "N–Bi": 2.52, "H–I": 2.91, "Bi–I": 2.92}, "neighbours": {"N1 and N2": "2 C at 1.34 Å (118° apart) and 1 Bi at 2.52 to 2.59 Å", "H1, H2, H3, H4, H5, H6, H7, H8, H9 and H10": "1 C at 1.08 to 1.09 Å", "C1, C3, C5 and C7": "1 H at 1.08 to 1.09 Å, 1 N at 1.34 Å and 1 C at 1.38 Å (N–C–C 122 to 123°)", "C2, C4, C8, C10, C11 and C12": "1 H at 1.08 to 1.09 Å and 2 C at 1.35 to 1.45 Å (C–C–C 119 to 125°)", "C6 and C9": "3 C at 1.40 to 1.45 Å", "Bi": "2 N at 2.52 and 2.59 Å (172° apart) and 4 I at 2.92 to 3.28 Å [BiN₂I₄ octahedron, uneven bonds, angles 85 to 97°]", "I1": "1 Bi at 2.95 Å", "I2": "3 H (1 at 2.95, 1 at 2.98 and 1 at 3.00 Å) (bonded to other atoms) and 2 Bi at 3.20 and 3.28 Å (Bi–I–Bi 93°)", "I3": "2 H at 2.91 and 2.97 Å (bonded to other atoms) and 1 Bi at 2.92 Å"}, "shortest_distances_of_other_pairs_Å": {"C–Bi": 3.41}, "lowest_mixture_of_other_formulas": [{"formula": "NH4I", "space_group": "P4/nmm", "share_of_atoms": 0.429, "formation_energy_eV_per_atom": -0.499, "structure_is_from": "the Materials Project"}, {"formula": "C", "share_of_atoms": 0.411}, {"formula": "CH4", "space_group": "I-43m", "share_of_atoms": 0.089, "formation_energy_eV_per_atom": -0.258, "structure_is_from": "the Materials Project"}, {"formula": "BiI3", "space_group": "R-3", "share_of_atoms": 0.048, "formation_energy_eV_per_atom": -0.513, "structure_is_from": "the Materials Project"}, {"formula": "Bi", "share_of_atoms": 0.024}], "energy_above_that_mixture_meV_per_atom": 204}, "structure": {"cell": {"a": 8.984, "b": 9.62, "c": 10.696, "alpha": 66.94, "beta": 85.01, "gamma": 78.1}, "sites": [["N", "2i", 0.1226, 0.0969, 0.2276], ["N", "2i", 0.2093, 0.2665, 0.79], ["H", "2i", 0.0597, 0.7667, 0.7188], ["H", "2i", 0.0507, 0.343, 0.9118], ["H", "2i", 0.0909, 0.4197, 0.2854], ["H", "2i", 0.1983, 0.5252, 0.9308], ["H", "2i", 0.3188, 0.972, 0.1791], ["H", "2i", 0.3269, 0.4925, 0.2763], ["H", "2i", 0.3813, 0.2045, 0.6698], ["H", "2i", 0.4111, 0.6521, 0.8653], ["H", "2i", 0.4838, 0.1496, 0.1733], ["H", "2i", 0.4566, 0.624, 0.3198], ["C", "2i", 0.0604, 0.2206, 0.2554], ["C", "2i", 0.1449, 0.3249, 0.2565], ["C", "2i", 0.1604, 0.3546, 0.8616], ["C", "2i", 0.2433, 0.4557, 0.8722], ["C", "2i", 0.2722, 0.0745, 0.1993], ["C", "2i", 0.3005, 0.3044, 0.2256], ["C", "2i", 0.3455, 0.2764, 0.7279], ["C", "2i", 0.3637, 0.175, 0.1956], ["C", "2i", 0.385, 0.4679, 0.8072], ["C", "2i", 0.3871, 0.4134, 0.231], ["C", "2i", 0.4357, 0.3733, 0.7344], ["C", "2i", 0.47, 0.5768, 0.8158], ["Bi", "2i", 0.0363, 0.0948, 0.7638], ["I", "2i", 0.1534, 0.6573, 0.4554], ["I", "2i", 0.2083, 0.8196, 0.0196], ["I", "2i", 0.263, 0.9922, 0.5897]], "relaxed_in": "r²SCAN+rVV10", "before_relaxation": {"source": "a measured one from the Crystallography Open Database", "space_group": "P-1", "cell": {"a": 8.981, "b": 9.645, "c": 10.702, "alpha": 67.55, "beta": 84.94, "gamma": 78.17}, "sites": [["N", "2i", 0.1207, 0.0957, 0.23], ["N", "2i", 0.2097, 0.2684, 0.7848], ["H", "2i", 0.0469, 0.7642, 0.7212], ["H", "2i", 0.0715, 0.341, 0.909], ["H", "2i", 0.0974, 0.4107, 0.2777], ["H", "2i", 0.2087, 0.511, 0.9249], ["H", "2i", 0.3163, 0.9839, 0.1841], ["H", "2i", 0.3404, 0.479, 0.2761], ["H", "2i", 0.38, 0.2241, 0.6655], ["H", "2i", 0.424, 0.647, 0.8542], ["H", "2i", 0.4675, 0.1555, 0.1778], ["H", "2i", 0.4751, 0.6112, 0.3261], ["C", "2i", 0.0588, 0.2192, 0.2582], ["C", "2i", 0.1447, 0.3238, 0.258], ["C", "2i", 0.1647, 0.3517, 0.86], ["C", "2i", 0.2465, 0.4531, 0.8704], ["C", "2i", 0.2713, 0.0724, 0.2023], ["C", "2i", 0.298, 0.3018, 0.2292], ["C", "2i", 0.3445, 0.2843, 0.7185], ["C", "2i", 0.3623, 0.1736, 0.1996], ["C", "2i", 0.3844, 0.4708, 0.8015], ["C", "2i", 0.3879, 0.4095, 0.2348], ["C", "2i", 0.4318, 0.3814, 0.7234], ["C", "2i", 0.4721, 0.5794, 0.8112], ["Bi", "2i", 0.0382, 0.0926, 0.7649], ["I", "2i", 0.1466, 0.6644, 0.4504], ["I", "2i", 0.2096, 0.8183, 0.0181], ["I", "2i", 0.2594, 0.9936, 0.5894]]}}, "measured": ["Measured at 100 K: a = 8.981 Å, b = 9.645 Å, c = 10.702 Å, α = 67.55°, β = 84.94° and γ = 78.17° (Sorg et al., Dalton transactions, 2020; COD 7703802). The relaxed volume is 0.8% smaller. In the measured cell, the relaxed fractional coordinates put every atom but H within 0.12 Å of its measured place, and every H within 0.19 Å. A measured place of H is often rough, above all where it was found with X-rays, which hardly see H and put it too near the atom that it is bonded to."], "notes_on_the_results": {"notes": ["DFT reaches this structure both by itself and after a learned potential has taken the relaxation's first steps. No distortion of lower symmetry was looked for, except any that an order of spins or orbitals brings, so the crystal may be unstable against one.", "Through its 2 N and 4 I, Bi shares an edge with 1 Bi. That count leaves out C.", "The strongest bonds, judged by their lengths, form chains, and the shortest contact between those is H–H at 2.60 Å. Between atoms other than H it is C–C at 3.56 Å.", "The formation energy is relative to N₂ molecules, H₂ molecules, graphite, rhombohedral Bi and solid I₂.", "No moments survive from a start with parallel spins.", "The band gap is indirect, from a point near k = (−0.17, 0.33, 0.33) to a point near k = (0.17, 0.11, −0.06). The least direct gap lies at the zone-boundary point k = (0, 0.5, 0.5). Here k is in the reciprocal axes of the conventional cell.", "Its band edges weren't searched for again with spin–orbit coupling, so its gap with that may be too wide."]}, "run_times": {"relaxation_and_ground_state": ["The learned potential PET-MAD, first guess at the structure, which DFT may not use (56 atoms): 31 s on 4 vCPUs (AMD EPYC).", "Our DFT code, r²SCAN+rVV10 single point, 3 runs (56 atoms): from 8 s (8 k-points) to 16 s (12 k-points, spin-polarised) on 16 vCPUs (AMD EPYC), summing to 38 s.", "Our DFT code, r²SCAN+rVV10 relaxation, 3 runs (56 atoms): from 32 s (60 k-points, 2 steps) to 40 s (8 k-points, 11 steps) on 16 vCPUs (AMD EPYC), summing to 1.8 min.", "Our DFT code, r²SCAN+rVV10 single point with band energies, 3 runs (56 atoms, 12 k-points): from 14 s (bands at 15 k-points) to 36 s (bands at 69 k-points) on 16 vCPUs (AMD EPYC), summing to 82 s.", "Our DFT code, r²SCAN+rVV10+SOC single point with band energies (56 atoms, 8 k-points, bands at 14 k-points): 36 s on 16 vCPUs (AMD EPYC).", "Together these used 72 vCPU-minutes."]}}